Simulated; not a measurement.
{"property": "the formation energy and dipole of a step, from a vicinal face", "crystal": "fcc Al", "terrace": "(111)", "step": "the open step along [11-2]", "vicinal_face": "(243)", "PBEsol_sizes_ang": {"terraces' width": 8.52, "step's period": 4.92, "step's height": 2.32}, "series": ["The open step along [11-2] on Al(111), by the terraces' width", "The open step along [11-2] between (111) terraces, on the (243) faces of fcc crystals, by the crystal"], "method": "Plane-wave PAW DFT in VASP 6.6.1, in r²SCAN+rVV10, PBEsol, RPBE and LDA, with the dataset Al (made for PBE), a cutoff of 400 eV and 0.6 eV of first-order Methfessel–Paxton smearing, from which the energies are extrapolated to none. In rVV10, b is 11.95. PBEsol relaxed the atoms, keeping their symmetry, until no force passed 0.007 eV/Å, with rough real-space projectors and 58 k-points in the whole zone. Each method's energy is a single point on that structure, stretched to the method's own bulk lattice, on 166 k-points in PBEsol and as dense a mesh in the others. Each slab's energy includes a small correction for the truncation of its Ewald sum. The runs have no spin. There is no spin–orbit, zero-point or thermal term. No reconstruction was tried, though some real faces and edges have one.", "definitions": "A vicinal face is a regular staircase of terraces and steps, each one layer high. The step's energy is the face's energy less that of its terraces, for each period or length of step, so it includes the steps' interaction at this spacing. The terraces' part is read from a straight line through the energies of relaxed flat slabs of 6 to 16 layers, whose single points have 1521 k-points, at as many Al atoms for the area projected on the terrace. That fit, and the mean that gives the terrace's work function, weight the thicker slabs more. The dipole is the fall in the work function from the flat terrace's, times the face's area for each period of step and the vacuum's permittivity, and is positive with its positive end outward. Each slab was cut from the bulk crystal with a centre of inversion, so that its two faces are alike, and no atom is held. Lengths are in Å, and atoms are listed from the outermost in. Neighbours are those within 3.41 Å as cut. An atom's move and the mean change in its distances to them are from the slab as cut.", "known_errors": "This method missed our check against 13 measured step energies, some of which are free energies at high temperature. r²SCAN+rVV10's median error was 17% (PBEsol 11%, LDA 14%, RPBE 41%), within our mark of 20%, but only 61% of clearly different pairs came in the right order, where we asked for 80%. Its eight values on Cu, Ag, Pt and Pb were all within 20%, and two on TiN(100) within 31%. On Nb(110) it was five times the measured value, whose surface probably held oxygen. Its dipoles were 28% under the measured one on Cu(111), and 76% under on Pt(111). In PBEsol tests, steps' energies on Cu(111), Cu(100), Ru(0001), Mo(110) and Ir(111) stayed within ±1.5% in slabs 16 to 24 Å thick. Al's were up to 17% higher at 18 Å than at 24 Å with a denser k-mesh and wider smearing, and their dipoles were up to 3.5 times as large, or of the other sign. From 24 to 36 Å, four of Al's then stayed within ±3%, though their dipoles still moved by 10 to 28%. One on Ir(110) varied by ±9% from 18 to 30 Å, one on Pb(100) by ±10% from 18 to 24 Å, and one on Pb(111) by ±13% from 18 to 36 Å. On wide terraces of Cu and Ag, a k-mesh 1.7 times as dense each way moved them by 1 to 3%. Relaxing in each method moved those on Cu, Ru, Mo and TiN(100) by at most 0.5%. None of 13 steps found a lower structure when shaken in a cell twice as long.", "step_energy_meV_per_period": {"r²SCAN+rVV10": 502, "PBEsol": 472, "RPBE": 386, "LDA": 459}, "step_energy_meV_per_ang": {"r²SCAN+rVV10": 103.0, "PBEsol": 96.0, "RPBE": 77.6, "LDA": 93.9}, "changes_in_PBEsol's_energy_per_period_in_numerical_checks": {"a slab about 18 Å thick in place of 24": "+23 meV (5%)", "a k-mesh about 1.25 times as coarse each way": "+2 meV (0%)", "the two flat slabs of the nearest thicknesses in place of the line through all": "-4 meV (1%)"}, "vicinal_face's_surface_energy_J_per_m2": {"r²SCAN+rVV10": 1.241, "PBEsol": 1.106, "RPBE": 0.859, "LDA": 1.111}, "vicinal_face's_work_function_eV": {"r²SCAN+rVV10": 4.22, "PBEsol": 4.15, "RPBE": 4.05, "LDA": 4.27}, "change_in_PBEsol's_dipole_on_the_thinner_slab": "-0.018 debye (30%)", "in_PBEsol": {"missing_neighbours_per_period_beyond_the_terraces'": 4.0, "estimate_from_the_terrace's_energy_and_square_roots_of_neighbour_counts_meV_per_period": 642, "fall_in_the_step's_energy_by_relaxation_meV_per_period": 65, "slab": {"face": "(243)", "atoms": {"Al": 62}, "thickness_in_the_terrace's_layers": 10.3, "cell_ang": [[4.919, 0.0, 0.0], [-1.64, 8.829, 0.0], [0.0, 0.0, 34.7]], "upper_face's_atoms_that_lack_neighbours": ["Al at 2.91 6.36 28.61; 6 neighbours; moved by +0.04 -0.11 -0.11; bonds -2.5%", "Al at 0.44 5.11 28.31; 8 neighbours; moved by +0.03 +0.01 -0.04; bonds -0.6%", "Al at 2.89 3.69 27.93; 9 neighbours; moved by +0.02 -0.04 -0.05; bonds -0.7%", "Al at 0.42 2.39 27.60; 9 neighbours; moved by +0.01 +0.03 +0.00; bonds -0.5%", "Al at 2.87 1.01 27.26; 9 neighbours; moved by +0.00 +0.02 +0.03; bonds -0.4%", "Al at -1.23 8.48 27.02; 10 neighbours; moved by +0.00 +0.03 +0.16; bonds +0.9%", "Al at 1.21 7.13 26.53; 11 neighbours; moved by -0.02 +0.05 +0.05; bonds +0.2%"]}}, "terrace's_surface_energy_J_per_m2": {"r²SCAN+rVV10": 1.091, "PBEsol": 0.966, "RPBE": 0.746, "LDA": 0.974}, "terrace's_work_function_eV": {"r²SCAN+rVV10": 4.14, "PBEsol": 4.1, "RPBE": 3.98, "LDA": 4.21}, "bulk_lattices_ang": {"r²SCAN+rVV10": {"a": 3.983}, "PBEsol": {"a": 4.016}, "RPBE": {"a": 4.061}, "LDA": {"a": 3.99}}, "doubts": ["Some of these results are doubtful; see the notes after them."], "notes_on_the_results": {"doubts": ["The thinner slab moves PBEsol's dipole of -0.060 debye by 0.018, so the dipoles are only rough."]}, "run_times": ["r²SCAN+rVV10 fit of a bulk lattice, in VASP (1 atoms): 88 s on 16 vCPUs (AMD EPYC).", "PBEsol fit of a bulk lattice, in VASP (1 atoms): 15 s on 16 vCPUs (AMD EPYC).", "RPBE fit of a bulk lattice, in VASP (1 atoms): 16 s on 16 vCPUs (Intel Xeon).", "LDA fit of a bulk lattice, in VASP (1 atoms): 16 s on 16 vCPUs (AMD EPYC).", "PBEsol relaxation of a slab, in VASP, 2 runs (47 to 62 atoms): 373 to 596 s each on 32 vCPUs (Intel Xeon).", "r²SCAN+rVV10 single point of a slab, in VASP (62 atoms): 3,743 s on 32 vCPUs (AMD EPYC).", "PBEsol relaxation of a slab, in VASP, 11 runs (6 to 16 atoms): 80 to 439 s each on 16 vCPUs (AMD EPYC, Intel Xeon).", "r²SCAN+rVV10 single point of a slab, in VASP, 13 runs (6 to 16 atoms): 150 to 784 s each on 16 vCPUs (AMD EPYC, Intel Xeon).", "PBEsol single point of a slab, in VASP, 3 runs (47 to 62 atoms): 832 to 1,434 s each on 32 vCPUs (AMD EPYC, Intel Xeon).", "PBEsol single point of a slab, in VASP, 11 runs (6 to 16 atoms): 47 to 409 s each on 16 vCPUs (AMD EPYC, Intel Xeon).", "RPBE single point of a slab, in VASP (62 atoms): 1,310 s on 32 vCPUs (AMD EPYC).", "RPBE single point of a slab, in VASP, 12 runs (6 to 16 atoms): 39 to 521 s each on 16 vCPUs (AMD EPYC, Intel Xeon).", "LDA single point of a slab, in VASP (62 atoms): 1,680 s on 32 vCPUs (AMD EPYC).", "LDA single point of a slab, in VASP, 11 runs (6 to 16 atoms): 32 to 295 s each on 16 vCPUs (AMD EPYC, Intel Xeon)."]}